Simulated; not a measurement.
{"formula": "Na5CoO2Se", "space_group": "P4/mmm", "property": "altermagnetism and spin splitting", "method": {"name": "r²SCAN", "program": "dft", "known_error": "Its classing of a given order agreed with a second analysis for all 137 antiferromagnets in our tests, so it is as sure as the calculated order and structure."}, "notes": ["In the calculated order, spins are opposed in all of the Co–Co pairs at 4.62 Å and in none at 6.54 Å. The real crystal's pattern can be another.", "The remaining notes are on the crystal's structure and ground state.", "r²SCAN can choose the wrong magnetic order, or give one to a crystal that really has none."], "caution": "The crystal's structure or ground state is in some doubt; see the notes after the results.", "structure": {"cell": {"a": 4.622, "c": 8.03}, "sites": [["Na", "1a", 0, 0, 0], ["Na", "4i", 0, 0.5, 0.2545], ["Co", "1b", 0, 0, 0.5], ["O", "2g", 0, 0, 0.2833], ["Se", "1c", 0.5, 0.5, 0]], "relaxed_in": "r²SCAN", "starting_structure": "a calculated one from the Open Quantum Materials Database"}, "values": {"is_altermagnet": false, "largest_spin_moment_within_a_sphere_μB": 1.69}, "ground_state": {"method": "r²SCAN", "program": "dft", "energy_above_hull_meV_per_atom": 0, "magnetic_order": "antiferromagnetic"}, "notes_on_the_results": {"notes": ["It isn't an altermagnet, since a translation takes one spin's atoms to the other's, which makes the two spins' bands the same at every k-point. None of the orders that were searched is one.", "The remaining notes are on the crystal's structure and ground state.", "Without a U, the gap in r²SCAN of a compound with moments on an open d shell can be several times too narrow."]}}